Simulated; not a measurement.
{"formula": "TlCuScF6", "space_group": "C2", "property": "relaxed structure and formation energy", "method": {"name": "r²SCAN", "program": "our DFT code", "known_error": "On oxides and halides in our tests, it missed measured formation enthalpies by 0.07 eV per atom and volumes by 1% on average. Its competing phases and elements may have used any of our builds. Put on one zero, their energies agreed within 0.13 meV per atom in nine of ten, but about one magnetic run in fifty ended in another state."}, "notes": ["A learned potential took the relaxation's first steps, and DFT finished it. No distortion of lower symmetry was looked for, except any that an order of spins or orbitals brings, so the crystal may be unstable against one.", "The values with spin–orbit coupling rest on a further run, with no atom moved and the spins started along c. All the others leave it out. In our tests on six compounds, our DFT code and VASP differed by 0.01 eV per atom on average in the coupling's effect on the formation energy.", "The hull is built from a list of measured and predicted phases of these elements, in the same method. Most of those were relaxed by a learned potential and then loosely by DFT, which in a few left the potential's cell as it was.", "In our tests the cohesive energies of 22 transition metals missed by 0.4 eV per atom on average, and a compound carries its elements' errors in proportion.", "Without spin–orbit coupling, which lowers free atoms of Tl, Pb, Bi and Po, the cohesive energy is too high.", "A label such as F1 counts that element's sites, in the structure's order.", "Our list of phases has no other structure of this formula, so none was compared.", "r²SCAN can choose the wrong magnetic order, or give one to a crystal that really has none."], "caution": "Some of these results are doubtful; see the notes after them.", "values": {"formation_energy_eV_per_atom": -2.902, "energy_above_hull_meV_per_atom": 56, "cohesive_energy_eV_per_atom": 4.6, "band_gap_eV": 1.55, "gap_is_direct": false, "least_direct_gap_eV": 1.57, "density_g_per_cm3": 4.59, "volume_Å3_per_atom": 17.15, "magnetic_order": "ferromagnetic", "kind_of_order_is_decided_in_this_method": false, "net_moment_μB_per_formula_unit": 1.0, "formation_energy_with_spin_orbit_eV_per_atom": -2.879, "band_gap_with_spin_orbit_eV": 1.54, "dimensions_of_bonding": 3, "is_polar": true, "nearest_neighbours_Å": {"Cu–F": 1.92, "Sc–F": 1.96, "Tl–F": 2.72}, "neighbours": {"Tl": "6 F (2 at 2.72, 2 at 2.81 and 2 at 2.87 Å) [TlF₆ octahedron, angles 79 to 107°]", "Cu": "6 F (2 at 1.92, 2 at 1.93 and 2 at 2.33 Å) [CuF₆ octahedron, uneven bonds, angles 76 to 97°]", "Sc": "6 F (2 at 1.96, 2 at 2.05 and 2 at 2.08 Å) [ScF₆ octahedron, angles 74 to 104°]", "F1": "1 Cu at 1.92 Å, 1 Sc at 2.08 Å (Cu–F–Sc 102°) and 1 Tl at 2.81 Å", "F2": "1 Sc at 1.96 Å, 1 Cu at 2.33 Å (Sc–F–Cu 95°) and 1 Tl at 2.72 Å", "F3": "1 Cu at 1.93 Å, 1 Sc at 2.05 Å (Cu–F–Sc 106°) and 1 Tl at 2.87 Å"}, "shortest_distances_of_other_pairs_Å": {"Cu–Sc": 3.11}, "lowest_mixture_of_other_formulas": [{"formula": "TlSc2F7", "space_group": "Cmmm", "share_of_atoms": 0.556, "formation_energy_eV_per_atom": -3.82, "structure_is_from": "Alexandria"}, {"formula": "TlCuF3", "space_group": "I4/mcm", "share_of_atoms": 0.278, "formation_energy_eV_per_atom": -1.91, "structure_is_from": "our own calculations"}, {"formula": "CuF2", "space_group": "P2_1/c", "share_of_atoms": 0.167, "formation_energy_eV_per_atom": -1.833, "structure_is_from": "the Materials Project"}], "energy_above_that_mixture_meV_per_atom": 56}, "structure": {"cell": {"a": 5.616, "b": 9.196, "c": 5.983, "beta": 92.06}, "sites": [["Tl", "2a", 0, 0, 0], ["Cu", "2b", 0, 0.3283, 0.5], ["Sc", "2b", 0, 0.6662, 0.5], ["F", "4c", 0.1216, 0.4862, 0.6796], ["F", "4c", 0.1646, 0.798, 0.7126], ["F", "4c", 0.1866, 0.1849, 0.6627]], "relaxed_in": "r²SCAN", "before_relaxation": {"source": "a calculated one from the Alexandria database", "space_group": "C2", "cell": {"a": 5.744, "b": 9.349, "c": 5.984, "beta": 92.18}, "sites": [["Tl", "2a", 0, 0, 0], ["Cu", "2b", 0, 0.3286, 0.5], ["Sc", "2b", 0, 0.6667, 0.5], ["F", "4c", 0.1191, 0.4863, 0.682], ["F", "4c", 0.1577, 0.7957, 0.7181], ["F", "4c", 0.1877, 0.1852, 0.6613]]}}, "notes_on_the_results": {"notes": ["The lowest orders that were compared lie within 1 meV per magnetic atom of each other, so in this method the crystal would order only below about 10 K, if at all, unless other pairs of spins couple more strongly.", "Through its 6 F, Tl shares corners with 6 Cu and 6 Sc. Through its 6 F, Cu shares edges with 3 Sc, and corners with 6 Tl. Through its 6 F, Sc shares edges with 3 Cu, and corners with 6 Tl.", "The formation energy is relative to hcp Tl, fcc Cu, hcp Sc (ferromagnetic in r²SCAN, unlike the real metal; the moments lower that metal by about 40 meV per Sc atom) and F₂ molecules.", "The magnetic order is undecided, since the lowest states are too close to rank with confidence.", "The band gap is indirect, from a point near k = (0.35, 0, −0.44) to a point near k = (0.32, 1, −0.31). Both edges of the gap belong to the minority spin. The least direct gap within one spin lies at the zone-boundary point k = (0.5, 0.5, −0.5). Here k is in the reciprocal axes of the conventional cell.", "Without a U, the gap in r²SCAN of a compound with moments on an open d shell can be several times too narrow."]}, "run_times": {"relaxation_and_ground_state": ["The learned potential PET-MAD, first guess at the structure, which DFT may not use (9 atoms): 18 s on 4 vCPUs (AMD EPYC).", "Our DFT code, r²SCAN single point, 7 runs: from 9 s (9 atoms, 60 k-points, light settings) to 44 s (18 atoms, 32 k-points, spin-polarised, light settings) on 4 vCPUs (Intel Xeon), summing to 2.7 min.", "Our DFT code, r²SCAN single point, 2 runs (18 atoms, 32 k-points, spin-polarised, light settings): 14 to 16 s each on 16 vCPUs (Intel Xeon).", "Our DFT code, r²SCAN relaxation, 3 runs (spin-polarised): from 15 s (9 atoms, 60 k-points, 8 steps) to 30 s (18 atoms, 120 k-points, 2 steps) on 16 vCPUs (Intel Xeon), summing to 66 s.", "Our DFT code, r²SCAN single point with band energies, 2 runs (9 atoms, 240 k-points, spin-polarised): 18 s (bands at 38 k-points) and 44 s (bands at 138 k-points) on 16 vCPUs (Intel Xeon).", "Our DFT code, r²SCAN single point with band energies (9 atoms, 45 k-points, bands at 20 k-points, spin-polarised): 25 s on 4 vCPUs (Intel Xeon).", "Our DFT code, r²SCAN+SOC single point with band energies (9 atoms, 45 k-points, bands at 20 k-points): 24 s on 16 vCPUs (Intel Xeon).", "Together these used 62 vCPU-minutes."]}}